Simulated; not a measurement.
{"material": "P6₃/mmc Co(10-10) on Cmcm BaPd(111)", "family": "joints between two conductors", "design": {"substrate": "BaPd", "film": "Co", "fit": 1}, "method": "One abrupt interface between two stoichiometric slabs in vacuum, at 0 K, with the film strained to the substrate. Indices are on the axes of each space group's standard setting. Each crystal was relaxed beforehand in r²SCAN+rVV10 in VASP. The learned potential PET-MAD ranked its faces and endings, and with D3 chose the arrangement, and but for magnetic metals and some other magnets set the film's thinning and inner displacements and each slab's far face, which DFT holds as they are. r²SCAN+rVV10 in our DFT code (PAW, 480 eV, dipole correction) relaxed up to 6 Å on each side of the interface, and the same atoms of each slab alone, for up to three pairs of endings. The values are those of the pair with the highest work of separation less the cost of its two cuts, which is the potential's less what the bare slabs gain in DFT.", "check_against_measurements": {"summary": "The works were compared with published values for 30 pairs. The 6 pairs of solid elements, whose values rest on estimated surface energies, were 0.27 J/m² off (root mean square), but the 24 of a metal on a carbide, nitride or boride, mostly measured as liquid drops and then raised by 28% (the median by which the solid metals' calculated surface energies exceed their liquids' measured surface tensions), were 1.3 J/m² too high on average, and their differences hardly beat predicting none (1.15 against 1.26 J/m²). The work functions of 41 faces, nearly all of elements, were 0.31 eV off, and 0.11 eV too low on average. Works between other compounds, and the distance, are unchecked. About a fifth of the library was added after this comparison: most of its magnets, ordered alloys and semimetals, every crystal of over 24 atoms, and those with Pr, Nd or a noble gas.", "properties": {"work of separation": {"bar": "missed, with an error in a change of 1.18 J/m², against a bar of 0.45 and 1.44 for predicting no change", "least_change_taken_as_resolved": "1.45 J/m²"}, "contact potential": {"bar": "missed, with an error in a change of 0.41 eV, against a bar of 0.30 and 0.82 for predicting no change", "least_change_taken_as_resolved": "0.45 eV"}}}, "warnings": ["Nothing tests how far the two crystals would react in time, or whether this interface could be grown. Other faces, endings or oxygen contents can give very different values."], "substrate": {"formula": "BaPd", "space_group": "Cmcm", "lattice_lengths_A": [4.395, 11.812, 4.611], "face": "(111)", "cells_in_the_ending": 1, "outer_planes_before_relaxing": "BaPd, BaPd at 1.0 Å", "on_the_relaxed_bare_face": "each element's outermost atom lies at a depth of 0.0 Å for Ba and 0.2 Å for Pd", "bare_work_function_eV": 2.69}, "film": {"formula": "Co", "space_group": "P6_3/mmc", "lattice_lengths_A": [2.466, 2.466, 4.003], "face": "(10-10)", "cells_in_the_ending": 1, "outer_planes_before_relaxing": "Co, Co at 0.7 Å, Co at 2.1 Å, Co at 2.8 Å", "note": "The lattice lengths are the unstrained crystal's, and the bare levels the strained film's.", "bare_work_function_eV": 4.82}, "fit": "4 cells of Co(10-10) on 1 of BaPd(111), with [2-423] along [1-10], in 39.0 Å² and 64 atoms; the film is strained by +1.2% and −2.5% in the plane and +0.7% along its normal", "values": {"work_of_separation_J_per_m2": 2.23, "shortest_distance_across_A": 2.52, "contact_potential_eV": 2.13}, "standard_errors": {}, "definitions": {"work_of_separation_J_per_m2": "The energy to part the interface into two relaxed slabs, with the film still strained.", "shortest_distance_across_A": "The shortest distance between an atom of the substrate and one of the film.", "contact_potential_eV": "The film's work function less the substrate's, on the bare faces that join."}, "search": ["the learned potential PET-MAD, with D3's dispersion, relaxed 32 placings, and has a work of separation of 2.89 J/m² for this one", "BaPd ends, before relaxing and in one cell of its face, in BaPd, BaPd at 1.0 Å", "Co ends, before relaxing and in one cell of its face, in Co, Co at 0.7 Å, Co at 2.1 Å, Co at 2.8 Å", "the potential has no spin, and was given Ni in place of Co", "in the search, ferromagnetic Co kept its bulk's structure throughout"], "other_endings": [], "bonding": "shortest distance across 2.52 Å (Co–Pd, the film's atom first); contacts within 1.17 times their covalent radii and 0.7 Å of both atoms' shortest: Co–Pd 12.8 per nm² at 2.52–2.67 Å, Co–Ba 20.5 per nm² at 3.08–3.74 Å", "structure": {"cell_A": [[6.301, 0.0, 0.0], [1.532, 6.183, 0.0], [0.0, 0.0, 38.4]], "symbols": "Pd Ba Ba Pd Pd Ba Ba Pd Pd Ba Ba Pd Pd Ba Ba Pd Co Co Co Co Co Co Co Co Co Co Co Co Co Co Co Co Co Co Co Co Co Co Co Co Co Co Co Co Co Co Co Co Co Co Co Co Co Co Co Co Co Co Co Co Co Co Co Co", "substrate_atoms": 16, "positions_from_the_learned_potential_A": [[3.11, 2.25, 7.83], [3.21, 5.5, 7.63], [6.25, 2.97, 8.33], [4.75, 0.05, 8.59], [4.7, 4.83, 10.48], [3.2, 1.94, 10.82], [1.49, 5.63, 11.4], [6.26, 2.73, 11.61], [4.73, 1.39, 13.61], [4.79, 4.65, 13.74], [1.5, 2.2, 14.48], [1.36, 5.43, 14.69], [6.39, 4.36, 16.98], [4.92, 1.27, 17.02], [3.34, 4.94, 17.17], [1.62, 2.28, 17.46], [4.52, 0.63, 30.77], [4.31, 2.95, 30.05], [5.08, 6.04, 28.62], [3.33, 2.18, 27.9], [4.52, 0.63, 26.46], [4.31, 2.95, 25.75], [5.08, 6.04, 24.31], [3.33, 2.18, 23.6], [4.52, 0.63, 22.16], [4.31, 2.95, 21.45], [5.08, 6.04, 20.01], [3.33, 2.18, 19.29], [4.1, 5.27, 30.77], [2.35, 1.41, 30.05], [3.12, 4.5, 28.62], [1.37, 0.63, 27.9], [4.1, 5.27, 26.46], [2.35, 1.41, 25.75], [3.12, 4.5, 24.31], [1.37, 0.63, 23.6], [4.1, 5.27, 22.16], [2.35, 1.41, 21.45], [3.12, 4.5, 20.01], [1.37, 0.63, 19.29], [2.14, 3.72, 30.77], [1.92, 6.04, 30.05], [1.16, 2.95, 28.62], [7.25, 5.27, 27.9], [2.14, 3.72, 26.46], [1.92, 6.04, 25.75], [1.16, 2.95, 24.31], [7.25, 5.27, 23.6], [2.14, 3.72, 22.16], [1.92, 6.04, 21.45], [1.16, 2.95, 20.01], [7.25, 5.27, 19.29], [6.48, 2.18, 30.77], [6.27, 4.5, 30.05], [5.5, 1.41, 28.62], [5.29, 3.72, 27.9], [6.48, 2.18, 26.46], [6.27, 4.5, 25.75], [5.5, 1.41, 24.31], [5.29, 3.72, 23.6], [6.48, 2.18, 22.16], [6.27, 4.5, 21.45], [5.5, 1.41, 20.01], [5.29, 3.72, 19.29]], "relaxed_positions_A": [[3.11, 2.25, 7.83], [3.21, 5.5, 7.63], [6.25, 2.97, 8.33], [4.75, 0.05, 8.59], [4.7, 4.83, 10.48], [3.2, 1.94, 10.82], [1.49, 5.63, 11.4], [6.26, 2.73, 11.61], [4.69, 1.42, 13.61], [4.76, 4.67, 13.65], [1.49, 2.2, 14.41], [1.37, 5.42, 14.64], [6.41, 4.36, 16.97], [4.93, 1.3, 16.86], [3.33, 4.95, 17.02], [1.64, 2.25, 17.5], [4.52, 0.63, 30.78], [4.31, 2.95, 30.07], [5.08, 6.04, 28.63], [3.33, 2.18, 27.91], [4.52, 0.63, 26.48], [4.31, 2.95, 25.76], [5.08, 6.04, 24.33], [3.33, 2.18, 23.63], [4.52, 0.62, 22.19], [4.32, 2.96, 21.51], [5.08, 6.03, 20.02], [3.32, 2.2, 19.43], [4.1, 5.27, 30.78], [2.35, 1.4, 30.07], [3.12, 4.5, 28.63], [1.37, 0.63, 27.91], [4.1, 5.27, 26.48], [2.35, 1.4, 25.76], [3.12, 4.49, 24.33], [1.37, 0.63, 23.63], [4.1, 5.27, 22.2], [2.35, 1.4, 21.49], [3.13, 4.5, 20.09], [1.35, 0.64, 19.42], [2.14, 3.72, 30.78], [1.93, 6.04, 30.07], [1.16, 2.95, 28.63], [7.25, 5.27, 27.91], [2.14, 3.72, 26.48], [1.93, 6.04, 25.76], [1.16, 2.95, 24.33], [7.24, 5.27, 23.63], [2.13, 3.72, 22.19], [1.92, 6.03, 21.51], [1.15, 2.96, 20.03], [7.24, 5.26, 19.35], [6.48, 2.18, 30.78], [6.27, 4.5, 30.07], [5.5, 1.4, 28.63], [5.29, 3.72, 27.91], [6.48, 2.18, 26.48], [6.27, 4.5, 25.76], [5.5, 1.4, 24.33], [5.29, 3.72, 23.63], [6.49, 2.18, 22.19], [6.26, 4.5, 21.46], [5.49, 1.39, 20.07], [5.31, 3.72, 19.32]], "largest_force_eV_per_A": 0.047}, "run_times": ["structure search with the learned potential PET-MAD and D3 (64 atoms): 91 s on 16 vCPUs (AMD EPYC).", "r²SCAN+rVV10 relaxation of a slab in our DFT code (64 atoms): 3,869 s on 16 vCPUs (AMD EPYC).", "r²SCAN+rVV10 relaxation of a slab in our DFT code (64 atoms): 3,038 s on 16 vCPUs (Intel Xeon).", "r²SCAN+rVV10 single point of a slab in our DFT code (64 atoms): 4,849 s on 16 vCPUs (AMD EPYC).", "r²SCAN+rVV10 relaxation of a slab in our DFT code, 2 runs (16 to 48 atoms): 38 to 441 s each on 16 vCPUs (AMD EPYC).", "r²SCAN+rVV10 single point of a slab in our DFT code, 2 runs (16 to 48 atoms): 19 to 354 s each on 16 vCPUs (AMD EPYC, Intel Xeon)."]}